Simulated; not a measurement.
{"formula": "Ir2Sn3", "space_group": "P6_3/mmc", "property": "Bader charges", "method": {"name": "r²SCAN, with Bader's analysis of the density", "program": "our DFT code", "known_error": "In our tests on over 100 crystals, our DFT code's and VASP's mean charges of an element differed by 0.01 e in the median, and by about 0.3 e at most, in perchlorates, where our DFT code's match a calculation with all the electrons."}, "notes": ["A Bader charge is not an oxidation state: in a salt it's usually smaller, and in an alloy it also counts how the atoms share the space.", "Our own script averages the atoms' charges, and gives any maximum of the density on a bond between two like atoms of a non-metal or metalloid to those atoms.", "Electrons between the atoms, as in an electride, count as an atom's unless the density has a maximum there.", "The values leave out spin–orbit coupling."], "structure": {"cell": {"a": 4.231, "c": 13.31}, "sites": [["Ir", "4f", "1/3", "2/3", 0.1455], ["Sn", "2b", 0, 0, 0.25], ["Sn", "4f", "1/3", "2/3", 0.5672]], "relaxed_in": "r²SCAN", "starting_structure": "a calculated one from the Alexandria database"}, "values": {"mean_charges_e": {"Ir": -1.15, "Sn": 0.77}, "mean_basin_volumes_Å3": {"Ir": 23.1, "Sn": 19.0}}, "ground_state": {"method": "r²SCAN", "program": "our DFT code", "energy_above_hull_meV_per_atom": 21, "magnetic_order": "none"}, "run_times": {"this_property": ["Our DFT code, r²SCAN single point with Bader charges (10 atoms, 576 k-points): 31 s on 4 vCPUs (AMD EPYC)."]}}